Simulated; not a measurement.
{"step": "Al(CH3)F* → Al(CH3)* + F*", "covered_by": "Al(CH3)*, 7 in the cell, or 6.9 a nm²", "face": "RhAl(110)", "about": "Part of a network of reactions for the thermal atomic layer deposition of RhAl on itself. The slab was cut from the crystal at rev-vdW-DF2's lattice (a = 2.990 Å), and is 6.4 Å thick, with its lowest 50% of atoms held and Al and Rh outermost. In rev-vdW-DF2 it had the lowest surface energy of 8 endings of 5 low-index faces that aren't polar, each in its smallest cell, at chemical potentials midway between those of the film's equilibria with its two neighbouring solids. In rev-vdW-DF2's tests of this slab with Cl, CO and an adatom, a finer k-mesh than the energies' moved an energy of adsorption by up to 0.04 eV (2.3%), a wider cell (where the site was the same) by 0.009 eV (0.5%), and more held layers by 0.06 eV (3.7%), where the percentages are of those energies' mean size.", "method": "Plane-wave PAW DFT in our DFT code. rev-vdW-DF2 made the structures and vibrations, from starts that learned potentials proposed, and r²SCAN+rVV10, optB88-vdW and RPBE are single points on those structures. optB88-vdW is close kin to rev-vdW-DF2, so their agreement shows little. RPBE has no dispersion, so it binds large fragments too weakly, to the slab and to each other. A star marks what is adsorbed. Energies are electronic, with no zero-point energy unless they say so. PET-MAD ran with D3 dispersion. The slab is Al32Rh32, with its lowest 32 atoms held, in a cell of 1.01 nm² by 25 Å, with a dipole correction. Its k-mesh is 2×2 shifted for structures and 3×3 for energies, which are extrapolated from a Gaussian smearing of 0.2 eV. Each energy had a search for lower electronic states. rev-vdW-DF2's also tested for a magnet, and the other methods have spin only where it found one. In a bond or a structure the slab's atoms are marked (s) and the layer's (l), and z is from the slab's highest atom under the layer alone. Atoms count as bonded within 1.22 times the sum of their covalent radii plus 0.1 Å, and hollows of different stacking aren't told apart. Wavenumbers are with the slab held still, so by the reduced mass the stretch of a bond to one of its atoms is too low, by up to about half where that atom is much the lighter. The layer is held still too, so the stretch of a heavy atom's bond to one of its light atoms can be several times too low. The layer's copies are spectators, and whatever the equation names is added to them. Every structure has that same count, which stay whole on the slab but are arranged anew, and its energy is taken against the layer alone, as its own search arranged it, which needn't be the lowest way. What is added can squeeze the spectators into the rest of a small cell, which can cost more than on a wide face at this coverage. Only a metal atom that is added, bare or in a complex, may bond to spectators, and not if one of its ligands is their like. Any other bond to one counts as another species, and so as another step. Whether such a layer would form, or last at a process's temperature, isn't tested here. Each reactant and product is at its lowest found, in a cell of its own with the whole layer.", "the_layer_alone_in_rev-vdW-DF2": {"copies_by_their_bonds": {"Al to 2 Al and 2 Rh": 7}, "contacts_of_bonding_length_between_copies": {"Al–Al": 4}}, "search": "The learned potential PET-MAD began 18 scans and 40 guesses with the bonds half made, tried tops in 80 further arrangements of the spectators, and refined the lowest. DFT tried 2 of its lowest paths, and a lower one may exist. Moves between sites, of the spectators too, are taken to be faster than the step.", "known_errors": ["Against 15 barriers of small molecules on Ru, Rh, Ir and NiAl, derived from measurements (three are those of functionals that match molecular beams, one of them RPBE), the mean absolute error was 0.41 eV (46% of the mean size) in rev-vdW-DF2, 0.50 (55%) in r²SCAN+rVV10, 0.35 (39%) in optB88-vdW and 0.16 (18%) in RPBE. On average rev-vdW-DF2 put the 7 from the gas 0.56 eV (77%) too low, the 5 splittings on the surface 0.29 eV (31%) too low and the 3 recombinations 0.28 eV (22%) too high. In rev-vdW-DF2, 29 differences between them of over 0.2 eV (0.87 on average) were 58% off, and 86% had the right sign. So rev-vdW-DF2 missed our pass mark (0.2 eV and 25%, with differences under 50% off and 85% right in sign). RPBE met it. Trends between faces are barely tested. No measured case had a halogen, a precursor or a large ligand, or was on Mo or a silicide.", "In all 26 whole reactions that were checked against tabulated enthalpies (of metal halides, carbonyls and RuO₄), all four methods put the way from the gaseous precursor to the film too far uphill, by a mean 1.6 to 1.9 eV a molecule (47% to 57% of the mean size). Their spread doesn't show this error, and how it's shared among the steps is unknown.", "That check is of clean faces. Among spectators only two values were checked, water's binding among O on Ru and CO's barrier to burning among O on Rh (with 0.44 of a layer, against the measured 0.5), and the mean absolute error was 0.18 eV (20% of the mean size) in rev-vdW-DF2, 0.33 (37%) in r²SCAN+rVV10, 0.18 (21%) in optB88-vdW and 0.27 (30%) in RPBE. These are too few for a pass.", "A lower arrangement may exist. A fragment that is no step's reactant has seldom had such a start.", "Of 161 random states and tops on covered faces, a search twice as long from another seed found one lower by over 0.1 eV for 29 (18%), by 1.12 eV at most, and only a higher one for 25. It found one for 1 of the 2 that had none.", "In 14 random cases with no spin in the narrower cells, VASP's r²SCAN+rVV10 gave the saddles' heights over their two ends within 0.008 eV of this program's on average (1.0% of their mean size), and 0.04 eV at worst."], "outcome": "The top is a saddle that was converged on DFT's forces, with a negative curvature along its mode. DFT relaxations from its two sides gave the structures before and after it. Those could stop at 0.05 eV/Å, so either may be a shelf and no true minimum.", "top_above_the_reactants_eV": {"covered": {"rev-vdW-DF2": 1.49, "r²SCAN+rVV10": 1.8, "optB88-vdW": 1.43, "RPBE": 1.31, "range": "0.49 eV, 33% of their mean size (0.37 eV without RPBE)"}, "clean": {"rev-vdW-DF2": 0.77, "r²SCAN+rVV10": 0.88, "optB88-vdW": 0.75, "RPBE": 0.7}}, "top_above_the_products_eV": {"covered": {"rev-vdW-DF2": 1.19, "r²SCAN+rVV10": 1.31, "optB88-vdW": 1.2, "RPBE": 1.21, "range": "0.12 eV, 10% of their mean size (0.12 eV without RPBE)"}, "clean": {"rev-vdW-DF2": 0.08, "r²SCAN+rVV10": 0.18, "optB88-vdW": 0.06, "RPBE": 0.11}}, "reaction_energy_eV": {"covered": {"rev-vdW-DF2": 0.3, "r²SCAN+rVV10": 0.5, "optB88-vdW": 0.23, "RPBE": 0.1, "range": "0.40 eV, 142% of their mean size (0.27 eV without RPBE)", "signs": "agree"}, "clean": {"rev-vdW-DF2": 0.69, "r²SCAN+rVV10": 0.7, "optB88-vdW": 0.69, "RPBE": 0.59}}, "rise_of_the_top_from_the_clean_face_eV": {"rev-vdW-DF2": 2.24, "r²SCAN+rVV10": 2.36, "optB88-vdW": 2.23, "RPBE": 2.84, "range": "0.61 eV, 25% of their mean size (0.13 eV without RPBE)", "signs": "agree"}, "rates": {"about": "By transition-state theory, at kT/h over the highest in free energy of the top and the two sides, with no tunnelling, diffusion or count of equivalent paths. Where two fragments meet, a constant is per site, and is to be multiplied by both coverages. The adsorbate's atoms vibrate harmonically on a rigid slab, with imaginary modes and those under 50 cm⁻¹ raised to that, which understates the entropy of what is loosely bound. They leave out the layer's own vibrations and the entropy of its arrangements.", "°C": [200, 300, 400], "forward": {"rev-vdW-DF2_zero_point_change_to_the_top_eV": -0.03, "rev-vdW-DF2_prefactor_over_the_top_at_300_°C_per_s": "1.6e+13", "log10_rate_constant_per_s": {"rev-vdW-DF2": [-2.4, 0.4, 2.3], "r²SCAN+rVV10": [-5.7, -2.4, 0.0], "optB88-vdW": [-1.8, 0.9, 2.8], "RPBE": [-0.5, 1.9, 3.7], "range": [5.2, 4.3, 3.7], "range_without_RPBE": [3.9, 3.3, 2.8]}}, "backward": {"rev-vdW-DF2_zero_point_change_to_the_top_eV": -0.01, "rev-vdW-DF2_prefactor_over_the_top_at_300_°C_per_s": "3.5e+12", "log10_rate_constant_per_s": {"rev-vdW-DF2": [-0.1, 2.1, 3.7], "r²SCAN+rVV10": [-1.3, 1.1, 2.8], "optB88-vdW": [-0.2, 2.0, 3.6], "RPBE": [-0.3, 1.9, 3.5], "range": [1.2, 1.0, 0.9], "range_without_RPBE": [1.2, 1.0, 0.9]}}}, "in_rev-vdW-DF2": {"apart": {"Al(CH3)F*": "Al to 2 Al and 2 Rh; F to 1 Al; Al to a spectator's Al (×2)", "Al(CH3)*": "Al to 2 Al and 2 Rh; Al to a spectator's Al (×2)", "F*": "F to 1 Al"}, "along_the_path": {"before": {"eV_against_the_top_on_the_structures_mesh": -1.44, "parting_Al1–F6_Å": 1.84, "bonded": "Al to 2 Al and 2 Rh; F to 1 Al; Al to a spectator's Al (×2)"}, "top": {"eV_against_the_top_on_the_structures_mesh": 0.0, "parting_Al1–F6_Å": 3.73, "bonded": "Al to 2 Al and 1 Rh; F to 1 Al; Al to a spectator's Al (×2)"}, "after": {"eV_against_the_top_on_the_structures_mesh": -0.3, "parting_Al1–F6_Å": 4.45, "bonded": "Al to 2 Al and 2 Rh; F to 1 Al; Al to a spectator's Al (×4)"}}, "at_the_top": {"bonds_to_the_slab_Å": {"Al1–Al(s)": [2.62, 3.03], "Al1–Rh(s)": [2.68], "F6–Al(s)": [1.72]}, "own_bonds_Å": {"Al1–C2": 2.0, "C2–H3": 1.1, "C2–H4": 1.1, "C2–H5": 1.1}, "bader_charge_e": -0.73, "bader_charges_e": {"Al1": 0.85, "C2": -0.68, "H3": -0.01, "H4": 0.01, "H5": 0.02, "F6": -0.91}, "work_function_eV": {"the_layer_alone": 3.89, "with_it": 4.44}, "wavenumbers_cm-1": "34 121 136 151 165 172 247 293 507 575 622 631 1141 1395 1399 2947 3033 3064", "to_the_nearest_spectators_Å": ["Al1–Al(l) 2.65", "Al1–Al(l) 2.82", "Al1–Al(l) 3.40"], "structure_Å": "Al1 0.00 0.00 2.15; C2 0.12 -0.32 4.12; H3 0.27 0.65 4.62; H4 -0.80 -0.77 4.51; H5 0.96 -0.97 4.37; F6 2.29 -2.93 2.36; Al(s) 0.50 1.88 -0.17; Al(s) -1.21 -0.56 -0.11; Rh(s) 1.44 -0.47 -0.06; Al(s) 2.32 -2.95 0.63; Al(l) 2.56 0.63 1.91; Al(l) -2.75 0.53 1.89; Al(l) -1.31 3.13 1.92"}}, "doubts": ["Some of these results are doubtful; see the notes after them."], "notes_on_the_results": {"doubts": ["In rev-vdW-DF2 1 of 4 starts of Al(CH3)F* didn't stay as they were. The lowest of those bonded to a spectator, or changed or pushed off one, 1.08 eV below the given state, which may be short-lived.", "F*, with the layer, moves an atom of the slab by about 0.78 Å, so it doesn't simply lie on the face as that was cut.", "On a rigid slab the saddle has no imaginary mode, so its lowest one is left out of the rates.", "The top, with the layer, moves an atom of the slab by about 0.77 Å, so it doesn't simply lie on the face as that was cut."]}, "run_times": ["a search for a fragment's layers with the learned potential PET-MAD (124 atoms): 4,062 s on 16 vCPUs (AMD EPYC).", "anneals by molecular dynamics, and relaxations with a learned potential, and not DFT (99 atoms): 92 s on one shared H100.", "relaxations with a learned potential, and not DFT (99 atoms): 2 s on one shared H100.", "rev-vdW-DF2 relaxation of a slab in our DFT code, 5 runs (99 atoms): 80 to 313 s each on 16 vCPUs (AMD EPYC, Intel Xeon).", "rev-vdW-DF2 single point on a slab in our DFT code, with a search for lower electronic states, 3 runs (99 to 105 atoms): 33 to 351 s each on 16 vCPUs (AMD EPYC, Intel Xeon).", "a search for a fragment's poses with the learned potential PET-MAD (70 atoms): 334 s on 16 vCPUs (Intel Xeon).", "a search for a step's saddles with the learned potential PET-MAD, 2 runs (70 to 105 atoms): 1,168 to 2,124 s each on 16 vCPUs (Intel Xeon).", "a search for a fragment's poses among spectators with the learned potential PET-MAD (105 atoms): 602 s on 16 vCPUs (AMD EPYC).", "rev-vdW-DF2 search for a saddle and its ends in our DFT code, with the learned potential PET-MAD choosing the steps (105 atoms): 525 s on 16 vCPUs (AMD EPYC).", "r²SCAN+rVV10 single point on a slab in our DFT code, with a search for lower electronic states, 2 runs (99 to 105 atoms): 119 to 147 s each on 16 vCPUs (AMD EPYC, Intel Xeon).", "optB88-vdW single point on a slab in our DFT code, with a search for lower electronic states, 2 runs (99 to 105 atoms): 44 to 51 s each on 16 vCPUs (AMD EPYC, Intel Xeon).", "RPBE single point on a slab in our DFT code, with a search for lower electronic states, 2 runs (99 to 105 atoms): 39 to 43 s each on 16 vCPUs (AMD EPYC).", "rev-vdW-DF2 force constants of an adsorbate by finite differences in our DFT code (105 atoms): 592 s on 16 vCPUs (Intel Xeon)."]}